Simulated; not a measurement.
{"formula": "ZnGaAlTe4", "space_group": "I-4", "property": "surface energy and band edges", "of": {"face": "(0 0 1)", "terminations": ["half a plane of Ga, with 2 Te at 1.39 Å beneath it as cut", "half a plane of Ga, with 2 Te at 1.39 Å beneath it as cut"]}, "method": {"name": "r²SCAN+rVV10 on a slab, with HSE06 for the band edges that are marked so", "program": "dft", "known_error": "In our tests on ten faces, ionisation energies were on average 0.4 eV off in HSE06 and 0.8 in r²SCAN, and up to 1.1 and 1.7 too low (MgO), and seven faces' affinities 0.3 and 0.4 eV off on average, and up to 0.9 and 1.2; the surface energy is untested."}, "notes": ["The band edges are the crystal's own, and leave out the face's states in the gap, which either side may hold.", "The cut leaves half of one plane on each side, and a face that ends in a whole plane can have very different values.", "The cut breaks 5.6 Ga–Te (2.63 Å) bonds per nm², for the two new faces together.", "The slab's two sides end in the same planes, but their atoms may lie differently, so its energy and stress are their means, and any pair of numbers has one for each.", "The slab is bare and stoichiometric. A learned potential (PET-OMat) chose its cut and starting positions, from which r²SCAN+rVV10 relaxed it, with its middle held. A reconstruction may have been missed.", "The remaining notes are on the crystal's structure and ground state.", "The gap in r²SCAN+rVV10 is typically 20 to 30% too narrow, by our tests.", "With spin–orbit coupling a gap in r²SCAN+rVV10 is usually too narrow, so it needn't be nearer the real one than the gap without."], "caution": "Some of these results are doubtful; see the notes after them.", "structure": {"cell": {"a": 5.985, "c": 11.837}, "sites": [["Zn", "2a", 0, 0, 0], ["Ga", "2c", 0, 0.5, 0.25], ["Al", "2b", 0, 0, 0.5], ["Te", "8g", 0.2341, 0.263, 0.6328]], "relaxed_in": "r²SCAN+rVV10", "starting_structure": "a calculated one from the Open Quantum Materials Database", "slab": {"atoms": 56, "thickness_A": 23.7, "surface_cell": {"a": 5.99, "b": 11.97, "gamma": 90.0}}}, "values": {"mean_surface_energy_J_per_m2": 0.63, "ionisation_energy_eV": [5.23, 5.23], "electron_affinity_eV": [3.73, 3.73], "ionisation_energy_hse06_eV": [5.4, 5.4], "electron_affinity_hse06_eV": [3.46, 3.46], "empty_surface_states_below_conduction_bottom_eV": 0.42, "mean_tensile_surface_stress_averaged_over_directions_N_per_m": 0.9, "outer_atoms_move_out_from_slab_middle_A": [{"Ga": -0.05}, {"Ga": -0.13}]}, "ground_state": {"method": "r²SCAN+rVV10", "program": "dft", "energy_above_hull_meV_per_atom": 1, "magnetic_order": "none"}, "notes_on_the_results": {"notes": ["Relaxing forms new Te–Te bonds of 2.85 Å.", "It moves Ga atoms by up to 1.3 Å, so the values are of a face that has rearranged, and may no longer end as it was cut.", "The values leave out spin–orbit coupling, which takes the crystal's gap from 1.50 to 1.24 eV, and can move both band edges."]}, "run_times": {"this_property": ["The learned potential PET-OMat, first guess at the structure, which DFT may not use (7 atoms): 7 s on 4 vCPUs (AMD EPYC).", "The learned potential PET-OMat, screening and relaxations of candidate slabs, 4 runs (at most 128 atoms): from 59 s (1 face) to 4.0 min (14 faces) on 16 vCPUs (AMD EPYC), summing to 7.2 min.", "r²SCAN+rVV10 single point, 31 runs: from 10 s (56 atoms, 2 k-points, cell with vacuum) to 5.4 min (42 atoms, 50 k-points, cell with vacuum) on 16 vCPUs, summing to 44 min.", "r²SCAN+rVV10 single point, 5 runs: from 16 s (7 atoms, 60 k-points) to 31 s (7 atoms, 80 k-points) on 4 vCPUs (Intel Xeon), summing to 1.8 min.", "r²SCAN+rVV10 relaxation in a fixed cell, 6 runs (cell with vacuum): from 49 s (56 atoms, 6 k-points, 6 steps) to 4.2 min (84 atoms, 6 k-points, 6 steps) on 16 vCPUs, summing to 14 min.", "r²SCAN+rVV10 single point with band energies, 3 runs (cell with vacuum): from 2.0 min (84 atoms, 6 k-points, bands at 14 k-points) to 7.4 min (84 atoms, 6 k-points, bands at 17 k-points) on 16 vCPUs, summing to 13 min.", "r²SCAN+rVV10 single point with band energies, 2 runs (7 atoms, bands at 1 k-point): 9 s (32 k-points) and 10 s (75 k-points) on 4 vCPUs (Intel Xeon).", "HSE06 single point with band energies (7 atoms, 75 k-points, bands at 4 k-points): 24 s on 16 vCPUs (Intel Xeon).", "HSE06 single point, 3 runs (cell with vacuum): from 2.2 min (56 atoms, 2 k-points) to 7.0 min (56 atoms, 4 k-points) on 16 vCPUs, summing to 12 min.", "Together these used 24 vCPU-hours.", "These runs were for 9 cuts of its faces together."]}}